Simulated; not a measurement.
{"formula": "SrFe3Si2", "space_group": "P6_3/mmc", "property": "Bader charges", "method": {"name": "r²SCAN, with Bader's analysis of the density", "program": "our DFT code", "known_error": "In our tests on over 100 crystals, our DFT code's and VASP's mean charges of an element differed by 0.01 e in the median, and by about 0.3 e at most, in perchlorates, where our DFT code's match a calculation with all the electrons."}, "notes": ["Sites are numbered by element in the order of the structure's list, and are given only where an element's atoms differ by 0.05 e or more.", "A Bader charge is not an oxidation state: in a salt it's usually smaller, and in an alloy it also counts how the atoms share the space.", "Our own script averages the atoms' charges, and gives any maximum of the density on a bond between two like atoms of a non-metal or metalloid to those atoms.", "Electrons between the atoms, as in an electride, count as an atom's unless the density has a maximum there.", "The remaining notes are on the crystal's structure and ground state.", "r²SCAN puts the magnetic metals Cr, Fe and Co too low in energy beside many of their compounds, so one that has been made can seem unstable, most of all where that element is among its competing phases.", "r²SCAN can give a metal moments that are too large, or that the real one lacks, and can choose the wrong order."], "caution": "The crystal's structure or ground state is in some doubt; see the notes after the results.", "values": {"mean_charges_e": {"Sr": 1.35, "Fe": -0.1, "Si": -0.53}, "charges_of_unlike_sites_e": {"Fe1": 0.36, "Fe2": -0.32}, "mean_basin_volumes_Å3": {"Sr": 19.6, "Fe": 13.8, "Si": 20.0}}, "structure": {"cell": {"a": 3.996, "c": 14.609}, "sites": [["Sr", "2b", 0, 0, 0.25], ["Fe", "2a", 0, 0, 0], ["Fe", "4f", "1/3", "2/3", 0.0653], ["Si", "4f", "1/3", "2/3", 0.5943]], "relaxed_in": "r²SCAN", "starting_structure": "a calculated one from the Alexandria database"}, "ground_state": {"method": "r²SCAN", "program": "our DFT code", "energy_above_hull_meV_per_atom": 22, "magnetic_order": "ferromagnetic", "kind_of_order_is_decided_in_this_method": false}, "notes_on_the_results": {"notes": ["The remaining notes are on the crystal's structure and ground state.", "The magnetic order is undecided, since the lowest states are too close to rank with confidence."]}, "run_times": {"this_property": ["Our DFT code, r²SCAN single point with Bader charges (12 atoms, 588 k-points, spin-polarised): 33 s on 16 vCPUs (AMD EPYC)."]}}